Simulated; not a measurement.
{"kind": "a ferroelectric domain wall in a random alloy", "material": "Al₀.₆₆₇Sc₀.₃₃₃N", "phase": "wurtzite (P6₃mc), whose non-polar parent has flat hexagonal layers. That phase is assumed, and needn't be the stable one, nor switch in practice", "condition": "on its own relaxed lattice", "wall": "180° wall on (21-30), an IDB* with a kink every 2½ cells, whose step moves those kinks", "method": "Plane-wave PAW DFT at 0 K, with no applied field and no zero-point energy, in the DFT code, whose builds are named with the runs below. The main method is r²SCAN+rVV10, on whose forces the structures were relaxed. The periodic cell has 216 sites and two walls, and is 29 Å long. It holds one random arrangement (number 3), with the guests spread evenly over the planes, and its lattice is the single domain's, relaxed in the host's shape. The wall's energy is the mean of four walls, from two cells in which the domains have changed places, so that the alloy's local preference for either domain cancels. One wall was then put at four places, 1.1 Å apart, which climbing elastic bands join. The learned potential PET-MAD proposed starts and steps. It relaxed 6 shaken copies of each single domain, 11 of each place of the wall and several starting paths for each band, and DFT tried the lowest. A copy of a single domain in which a row had reversed wasn't counted, though in a rich alloy one can be lower. The values in r²SCAN, PBEsol, LDA and HSE06 are single points on the main method's structures, stretched as each one's lattice of the pure host is, which tend to agree better than separate relaxations would. In a rich alloy the pure host's stretch leaves the other methods under stress. The DFT code's energies are on a shifted 2×2×1 k-mesh, at a cutoff of 540 eV (510 in HSE06). Its search for lower electronic states was on for each of those points, which were closed shells, without spin. Each step reverses only two columns, so its barrier goes by the few cations in those, and no mean is given.", "numerical_checks": "One arrangement in a small cell is only a sample. Along one series of AlScN the wall's energy strayed from a smooth trend by up to about 20%. Barriers hold only for the cell that is named, since in AlN eight lone defects' effects on one changed by 100% of their mean size, on average, in a cell of twice the area.", "series": ["The 180° wall on (21-30), an IDB* with a kink every 2½ cells, whose step moves those kinks, in AlN alloyed with Sc, in arrangement 3, changing the share of its Al that is replaced", "The 180° wall on (21-30), an IDB* with a kink every 2½ cells, whose step moves those kinks, in AlN with about 33% of its Al replaced, in arrangement 3, changing the guests"], "lab_check": "No measured barrier or binding energy was found, nor any directly measured wall energy, so those are unchecked. The main method met five of six marks on walls' structure and gap, which were set beforehand. At GaN's (10-10) wall one domain's Ga layers lie 7.5 pm along c from the other's N layers, against a measured 8 ± 1 (7% less), and the wall expands by 4.7 pm, against 0 ± 4, which is the miss (1.7% of the planes' spacing; Labat et al., doi:10.1021/acsnano.5b03857). That plane is lower than (11-20), as is seen. The gap there is unchanged within 0.4%, where luminescence suggests a fall of 0.55% (arXiv:1607.04036). That met its mark only barely, so small changes of a gap shouldn't be trusted. In GaN with 31% Sc, the steps between facing columns are 2% larger for the metals, and 15% smaller for N, than those imaged in a film that its authors modelled at that share (arXiv:2312.08645).", "wall_energy_mJ_per_m2": {"r²SCAN+rVV10": 165, "r²SCAN": 158, "PBEsol": 157, "LDA": 165, "HSE06": 155}, "agreement": "The methods agree on the sign of the wall's energy, and span 6% of the largest value.", "frame": "The wall lies in the xy plane, with the domain A above it and B below, and a step moves it upwards, so that B grows. From the non-polar parent, A's cations are shifted against its anions towards +x, and B's towards −x, and at a 90° wall both towards +z as well. A row is a line of atoms along x.", "steps": [{"band": 1, "cations_in_the_rows_that_reverse": {"Al": 3, "Sc": 1}, "barrier_upwards_and_downwards_eV": {"r²SCAN+rVV10": [0.496, 0.897], "r²SCAN": [0.512, 0.897], "PBEsol": [0.446, 0.793], "LDA": [0.457, 0.817], "HSE06": [0.491, 0.878]}}, {"band": 2, "cations_in_the_rows_that_reverse": {"Al": 3, "Sc": 1}, "barrier_upwards_and_downwards_eV": {"r²SCAN+rVV10": [0.95, 0.623], "r²SCAN": [0.952, 0.636], "PBEsol": [0.833, 0.561], "LDA": [0.86, 0.572], "HSE06": [0.939, 0.625]}}, {"band": 3, "cations_in_the_rows_that_reverse": {"Sc": 2, "Al": 2}, "barrier_upwards_and_downwards_eV": {"r²SCAN+rVV10": [0.647, 0.802], "r²SCAN": [0.663, 0.812], "PBEsol": [0.588, 0.711], "LDA": [0.609, 0.739], "HSE06": [0.651, 0.797]}}], "in_r²SCAN+rVV10": {"lattice_Å": {"a": 3.259, "c": 5.014}, "shift_between_the_domains_as_a_share_of_the_pure_host's": 0.909, "wall's_area_in_the_cell_Å2": 86.4, "pure_host's_wall_energy_mJ_per_m2": 292, "bonds_and_charges": {"about": "An ion's neighbours are the counter-ions within 1.27 times the mean of its three shortest bonds.", "in_a_single_domain": {"Sc": {"ions_by_number_of_neighbours": {"4": 35, "5": 1}, "shortest_mean_longest_bond_Å": [2.014, 2.079, 2.634], "least_and_most_Bader_charge": [1.86, 1.91]}, "N": {"least_and_most_Bader_charge": [-2.5, -1.81]}, "Al": {"ions_by_number_of_neighbours": {"4": 72}, "shortest_mean_longest_bond_Å": [1.852, 1.909, 2.014], "least_and_most_Bader_charge": [2.49, 2.5]}}, "within_2.9_Å_of_the_walls": {"Sc": {"ions_by_number_of_neighbours": {"4": 15, "5": 1}, "shortest_mean_longest_bond_Å": [2.007, 2.084, 2.609], "least_and_most_Bader_charge": [1.86, 1.91]}, "N": {"least_and_most_Bader_charge": [-2.49, -1.99]}, "Al": {"ions_by_number_of_neighbours": {"4": 32}, "shortest_mean_longest_bond_Å": [1.822, 1.907, 2.015], "least_and_most_Bader_charge": [2.49, 2.5]}}}}, "gap_on_the_k-mesh,_which_misses_Γ,_in_a_single_domain_and_with_the_walls_eV": {"r²SCAN+rVV10": [3.98, 3.85], "HSE06": [4.92, 4.75]}, "structure_in_r²SCAN+rVV10": {"about": "The atoms within 2.9 Å of the plane where the domains were joined, in Å.", "cell": [[10.027, 0.0, 0.0], [0.0, 8.621, 0.0], [-0.057, 3.023, 28.877]], "atoms": ["Sc -0.197 2.509 -2.873", "Al 4.540 2.484 -2.900", "N 7.767 2.606 -2.835", "Al 2.110 4.428 -2.558", "N 0.213 4.484 -2.511", "Al 7.173 4.338 -2.502", "N 5.295 4.164 -2.606", "Al -0.358 7.905 -1.795", "N 2.753 7.819 -1.846", "Al 4.628 8.035 -1.839", "N 7.782 7.865 -1.786", "Sc 2.317 1.163 -1.448", "N 0.121 1.066 -1.411", "Sc 7.206 1.215 -1.453", "N 4.924 1.281 -1.431", "Al -0.435 4.956 -0.818", "N 2.721 4.975 -0.866", "Sc 4.829 4.918 -0.760", "N 7.596 4.948 -0.716", "Al 2.151 6.702 -0.446", "N 0.224 6.672 -0.482", "Al 7.160 6.784 -0.397", "N 5.275 6.905 -0.519", "Al 0.207 1.818 0.318", "N 2.100 1.729 0.492", "Al 5.195 1.902 0.424", "N 7.103 1.915 0.462", "Sc 2.593 3.685 0.765", "N -0.318 3.629 0.537", "Al 7.744 3.661 0.718", "N 4.705 3.644 0.870", "Sc 0.127 7.432 1.419", "N 2.380 7.350 1.448", "Sc 5.078 7.399 1.463", "N 7.308 7.406 1.420", "Al 2.764 0.622 1.812", "N -0.471 0.757 1.665", "Al 7.693 0.660 1.740", "N 4.647 0.759 1.807", "Sc 0.054 4.291 2.540", "N 2.120 4.336 2.652", "Al 5.279 4.249 2.549", "N 7.257 4.308 2.479", "Al 7.721 6.162 2.823"]}, "run_times": ["r²SCAN+rVV10 relaxation of the unit cell, with starts or steps proposed by the learned potential PET-MAD, and its Berry phases (4 atoms): 26 s on 8 vCPUs (AMD EPYC).", "r²SCAN+rVV10 relaxations and elastic bands of a clean wall in the DFT code, with starts or steps proposed by the learned potential PET-MAD (108 atoms): 710 s on 8 vCPUs (AMD EPYC).", "r²SCAN+rVV10 single points, with a search for lower electronic states (108 atoms): 142 s on 8 vCPUs (AMD EPYC).", "r²SCAN+rVV10 relaxations of the alloy's two single domains, in the DFT code, with starts or steps proposed by the learned potential PET-MAD (216 atoms): 529 s on 16 vCPUs (Intel Xeon).", "r²SCAN+rVV10 relaxations of the alloy with the wall at one place, in the DFT code, with starts or steps proposed by the learned potential PET-MAD, 5 runs (216 atoms): 198 to 454 s each on 16 vCPUs (AMD EPYC, Intel Xeon).", "r²SCAN+rVV10 elastic bands of one step of the wall, in the DFT code, with starts or steps proposed by the learned potential PET-MAD, 3 runs (216 atoms): 912 to 1,762 s each on 16 vCPUs (AMD EPYC, Intel Xeon).", "r²SCAN+rVV10 single points, with a search for lower electronic states (216 atoms): 1,530 s on 16 vCPUs (Intel Xeon).", "r²SCAN relaxation of the unit cell, with starts or steps proposed by the learned potential PET-MAD, and its Berry phases (4 atoms): 22 s on 8 vCPUs (AMD EPYC).", "r²SCAN single points, with a search for lower electronic states (216 atoms): 1,044 s on 16 vCPUs (AMD EPYC).", "PBEsol relaxation of the unit cell, with starts or steps proposed by the learned potential PET-MAD, and its Berry phases (4 atoms): 20 s on 8 vCPUs (AMD EPYC).", "PBEsol single points, with a search for lower electronic states (216 atoms): 573 s on 16 vCPUs (Intel Xeon).", "LDA relaxation of the unit cell, with starts or steps proposed by the learned potential PET-MAD, and its Berry phases (4 atoms): 17 s on 8 vCPUs (AMD EPYC).", "LDA single points, with a search for lower electronic states (216 atoms): 945 s on 16 vCPUs (Intel Xeon).", "HSE06 relaxation of the unit cell, with starts or steps proposed by the learned potential PET-MAD (4 atoms): 19 s on 8 vCPUs (AMD EPYC).", "HSE06 single points, with a search for lower electronic states (216 atoms): 10,508 s on 16 vCPUs (Intel Xeon)."]}